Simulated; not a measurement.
{"fragment": "HN(CH3)2", "formula": "C2H7N", "face": "Mo(321)", "about": "Part of a network of reactions for the thermal atomic layer deposition of Mo on itself. The slab was cut from the crystal at rev-vdW-DF2's lattice (a = 3.149 Å), and is 8.2 Å thick, with its lowest 45% of atoms held. It has narrow (110) terraces, between close-packed steps. In rev-vdW-DF2's tests of this slab with Cl, CO and an adatom, a finer k-mesh than the energies' moved an energy of adsorption by up to 0.02 eV (0.9%), a wider cell (where the site was the same) by 0.010 eV (0.5%), and more held layers by 0.007 eV (0.4%), where the percentages are of those energies' mean size.", "method": "Plane-wave PAW DFT. rev-vdW-DF2 made the structures and vibrations, from starts that learned potentials proposed, and r²SCAN+rVV10, optB88-vdW and RPBE are single points on those structures. optB88-vdW is close kin to rev-vdW-DF2, so their agreement shows little, and RPBE has no dispersion, so it binds large fragments too weakly. A star marks what is adsorbed. Each fragment is alone in its cell on a clean face, where a film that grows is crowded and rough. Energies are electronic, with no zero-point energy unless they say so. The slab is Mo66, with its lowest 30 atoms held, in a cell of 1.11 nm² by 25 Å, with a dipole correction. Its k-mesh is 2×2 shifted for structures and 3×3 for energies, which are extrapolated from a Gaussian smearing of 0.2 eV. Each energy had a search for lower electronic states. rev-vdW-DF2's also tested for a magnet, and the other methods have spin only where it found one. Free molecules and solids were relaxed in rev-vdW-DF2 too, in cells and meshes of their own, and each method has one cutoff for them and the slab. Atoms count as bonded within 1.22 times the sum of their covalent radii plus 0.1 Å, and hollows of different stacking aren't told apart. Wavenumbers are with the slab held still, so by the reduced mass the stretch of a bond to one of its atoms is too low, by up to about half where that atom is much the lighter.", "search": "The learned potential PET-MAD relaxed 112 starts, which were made by docking it at random sites. It then tried 64 changes to the lowest. Another learned potential relaxed 144 more starts. DFT relaxed 4 of the proposed structures.", "known_errors": ["Against 9 binding energies of H, O and small molecules on Ru, Rh and Ir, derived from measurements, the mean absolute error was 0.33 eV (29% of the mean size) in rev-vdW-DF2, 0.49 (43%) in r²SCAN+rVV10, 0.33 (29%) in optB88-vdW and 0.29 (25%) in RPBE. In rev-vdW-DF2, all of them were too strong. RPBE's error is mostly that of NH₃ and two alkanes, which it binds too weakly or not at all. In rev-vdW-DF2, 7 differences between them of over 0.2 eV (0.61 on average) were 25% off, and 100% had the right sign. So rev-vdW-DF2 missed our pass mark (0.2 eV and 25%, with differences under 50% off and 85% right in sign). Trends between faces are barely tested. No measured case had a halogen, a precursor or a large ligand, or was on Mo or a compound.", "A random 75 early fragments were searched again, about three times as hard and from another seed. In rev-vdW-DF2 that found a state over 0.1 eV lower (3% of a mean formation energy) in 6 of them, by at most 0.8 eV. The larger ones among them had had about 50 to 65 starts on PET-MAD, where later ones have 112."], "adsorption_energy_eV": {"reaction": "HN(CH3)2(g) → HN(CH3)2*", "rev-vdW-DF2": -1.43, "r²SCAN+rVV10": -1.57, "optB88-vdW": -1.47, "RPBE": -0.7, "range": "0.87 eV, 67% of their mean size (0.14 eV without RPBE)", "signs": "agree"}, "formation_energy_eV": {"reaction": "2 CH4(g) + NH3(g) → HN(CH3)2* + 2 H2(g)", "rev-vdW-DF2": 0.46, "r²SCAN+rVV10": 0.54, "optB88-vdW": 0.41, "RPBE": 1.49, "range": "1.08 eV, 149% of their mean size (0.13 eV without RPBE)", "signs": "agree"}, "desorption": {"about": "Whole, by detailed balance with an ideal gas, assuming that every collision sticks with no barrier, on 15 sites a nm². It may react sooner. The adsorbate's atoms vibrate harmonically on a rigid slab, with imaginary modes and those under 50 cm⁻¹ raised to that, which understates the entropy of what is loosely bound.", "°C": [200, 300, 400], "rev-vdW-DF2_zero_point_change_on_adsorbing_eV": 0.06, "free_energy_of_adsorption_at_10_Pa_eV": {"rev-vdW-DF2": [-0.18, 0.07, 0.31], "r²SCAN+rVV10": [-0.32, -0.08, 0.16], "optB88-vdW": [-0.22, 0.02, 0.26], "RPBE": [0.55, 0.79, 1.03]}, "log10_rate_constant_per_s": {"rev-vdW-DF2": [2.2, 4.6, 6.3], "r²SCAN+rVV10": [0.6, 3.3, 5.2], "optB88-vdW": [1.7, 4.2, 6.0], "RPBE": [9.9, 11.0, 11.7], "range": [9.3, 7.7, 6.5], "range_without_RPBE": [1.6, 1.3, 1.1]}}, "in_rev-vdW-DF2": {"bonded": "N to 1 Mo", "bonds_to_the_slab_Å": {"N5–Mo(s)": [2.29]}, "own_bonds_Å": {"C1–N5": 1.48, "N5–C7": 1.48}, "bader_charge_e": 0.01, "bader_charges_e": {"C1": 0.28, "N5": -1.02, "C7": 0.3}, "work_function_eV": {"clean": 4.45, "with_it": 3.65}, "d_band_centre_of_the_bonded_atoms_when_clean_eV": -0.15, "largest_move_of_a_slab_atom_Å": 0.14, "wavenumbers_cm-1": "52 53 61 163 179 226 243 342 426 861 943 994 1036 1096 1176 1215 1380 1398 1410 1422 1438 1439 1448 2900 2914 2977 2984 3018 3020 3270", "structure_Å": "C1 0.00 0.00 2.75; H2 0.76 0.36 2.05; H3 0.11 0.51 3.73; H4 0.14 -1.08 2.89; N5 -1.35 0.25 2.18; H6 -1.41 1.25 1.96; C7 -2.41 -0.10 3.16; H8 -2.24 0.41 4.12; H9 -3.39 0.20 2.75; H10 -2.41 -1.18 3.31; Mo(s) -1.65 -0.65 0.10"}, "run_times": ["a search for a fragment's poses with the learned potential PET-MAD (76 atoms): 805 s on 16 vCPUs (Intel Xeon).", "relaxations with a learned potential, and not DFT (76 atoms): 25 s on one shared H100.", "rev-vdW-DF2 relaxation of a slab, 5 runs (66 to 76 atoms): 29 to 574 s each on 16 vCPUs (AMD EPYC, Intel Xeon).", "rev-vdW-DF2 single point on a slab, with a search for lower electronic states, 3 runs (66 to 76 atoms): 16 to 428 s each on 16 vCPUs (AMD EPYC).", "r²SCAN+rVV10 single point on a slab, with a search for lower electronic states, 2 runs (66 to 76 atoms): 117 to 332 s each on 16 vCPUs (AMD EPYC, Intel Xeon).", "optB88-vdW single point on a slab, with a search for lower electronic states, 2 runs (66 to 76 atoms): 36 to 54 s each on 16 vCPUs (AMD EPYC).", "RPBE single point on a slab, with a search for lower electronic states, 2 runs (66 to 76 atoms): 34 to 53 s each on 16 vCPUs (AMD EPYC).", "rev-vdW-DF2 force constants of an adsorbate by finite differences in the DFT code, 2 runs (76 atoms): 534 to 570 s each on 16 vCPUs (AMD EPYC)."]}